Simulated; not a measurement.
{"title": "HF breaking the Si–O back bond of (*O)₃Si(OH), with H₂O as the proton's relay, on α-quartz SiO₂(10-10) with 7.6 vicinal silanols per nm²", "sort": "cleavage of a back bond", "process": "chemical etching, by neutral molecules or atoms in a vacuum, with no ions, light or solvent", "equation": "(*O)₃Si(OH) + HF(g) + H₂O(g) → (*O)₂SiF(OH) + *OH + H₂O(g)", "notation": "A star marks an atom that is bound to the rest of the solid, a dot a dangling bond, and (g) one molecule or atom in the gas.", "surface": "α-quartz SiO₂(10-10) with 7.6 vicinal silanols per nm².", "molecules": ["HF, hydrogen fluoride", "H₂O, water"], "series": [{"series": "A molecule breaks one of a surface atom's bonds (the proton's relay: H₂O; the surface: α-quartz SiO₂(10-10) with 7.6 vicinal silanols per nm²; the site: 1; the bond: to *O (a back bond); the atom's end groups: (OH); the atom's bonds to the solid: 3)", "what_changes": "the etchant", "here": "HF"}, {"series": "A molecule breaks one of a surface atom's bonds (the etchant: HF; the surface: α-quartz SiO₂(10-10) with 7.6 vicinal silanols per nm²; the site: 1; the bond: to *O (a back bond); the atom's end groups: (OH); the atom's bonds to the solid: 3)", "what_changes": "the proton's relay", "here": "H₂O"}, {"series": "A molecule breaks one of a surface atom's bonds (the etchant: HF; the proton's relay: H₂O; the surface: α-quartz SiO₂(10-10) with 7.6 vicinal silanols per nm²; the site: 1; the bond: to *O (a back bond); the atom's bonds to the solid: 3)", "what_changes": "the atom's end groups", "here": "(OH)"}, {"series": "A molecule breaks one of a surface atom's bonds (the etchant: HF; the proton's relay: H₂O; the atom's end groups: (OH); the atom's bonds to the solid: 3; the kind of bond: one to the solid)", "what_changes": "the surface and its site, and where an atom has unlike bonds the one that breaks", "here": "α-quartz SiO₂(10-10) with 7.6 vicinal silanols per nm²; site 1; (*O)₃Si(OH); bond to *O (a back bond)"}], "method": {"slab": "The slab was cut from the bulk crystal, with six planes of Si. Its lowest layers are held at the bulk's places, and their cut bonds are capped with OH. Its top was annealed with the learned potential PET-MAD-S 1.6, and r²SCAN+rVV10 then chose among several forms. For this record DFT relaxed all but the 50 held atoms of the slab's 120 (Si₃₀H₂₀O₇₀), in a periodic cell of 11.12 by 11.80 Å at 85° (1.31 nm²) that is 25 Å high. The cell's sides and the held atoms' places were set beforehand, with our DFT code, another plane-wave PAW code.", "dft": "Plane-wave PAW DFT in VASP 6.6.1, with a cutoff of 500 eV, the Γ point alone, Gaussian smearing of 0.01 eV and a dipole correction. Each gas is one molecule in a box, at the same cutoff. The PAW datasets are VASP's F_GW_new, H_GW, O_GW_new and Si, whose projectors are applied in real space on slabs. Structures were converged on r²SCAN+rVV10's own forces, to 0.03 eV/Å unless a doubt says otherwise, by our optimiser, in which a learned potential only chooses the next point. Each energy is then a single point from a fresh start, with its total moment held at a whole number. Where a closed shell on a slab had orbitals that polarise easily, or a narrow gap, a start with opposed moments was tried too, and a triplet if that won, if the gap was narrow or, in r²SCAN+rVV10, if one atom had filled and empty levels close together. A molecule with a small gap was tried at other total moments. Other methods began from r²SCAN+rVV10's moments, and on a slab kept an open shell's total. The lowest state is given, and that search can miss a lower one. The values in HSE06-D3(BJ), rev-vdW-DF2 and RPBE are such single points on r²SCAN+rVV10's structures, and not those methods' own minima or saddles. RPBE has no dispersion term, so can put a state that dispersion binds, as it does a large adsorbed molecule, far too high. Short launches in RPBE start each run, seed its spins, and print the charges of r²SCAN+rVV10's orbitals, which they then hold still. Their energies and forces, of which VASP can warn, aren't used. HSE06's exact exchange is on VASP's coarser grid (PRECFOCK = Fast), which by an estimate puts about 1% of such cases off by 0.02 to 0.05 eV, or over 10% of a small value.", "search": "Paths were searched with the potential PET-MAD (PET-MAD-S 1.6, learned from r²SCAN without spin), with D3(BJ) added. From 3 choices of reacting atoms it relaxed 175 poses with the bonds half made, tried to climb from 27 of them to saddles, and drove the bonds from 16 other starts, and found 25 paths, repeats included. 5 of the lowest paths were then tried in DFT. The record gives one that runs downhill from the gas if there is one, and otherwise the lowest, preferring those without side reactions. Each saddle has a negative curvature in DFT, and was followed down on both sides. A lower path, or another reaction altogether, may exist. Any barrier between the gas and the path's start wasn't searched for in DFT. Beside those counts, a second search from 35 new starts, with another learned potential, offered DFT two further paths. The path that is given came from it. The lowest product was also sought by a second search, from new starts. Adsorbed forms were then sought again, by 236 relaxations on PET-MAD, this time also keeping those in which a proton passes to a base. DFT relaxed none of the new forms.", "clusters": "A value “on a cluster” is the slab's in HSE06-D3(BJ), plus the named method's less HSE06-D3(BJ)'s on H9FO5Si2, which is cut from each structure around the reacting atoms, with H on its 5 cut bonds. A gas is its own cluster. Those runs are PySCF's, all-electron and scalar-relativistic (X2C), with density fitting and no counterpoise correction. The functionals are in x2c-TZVPPall with added diffuse functions, and the VV10 and rVV10 terms are evaluated on densities that were converged without them. CCSD(T) is on restricted Hartree–Fock orbitals in x2c-TZVPPall, with a frozen core, and without the empty natural orbitals that MP2 and HSE06 hardly fill. MP2 adds those orbitals and the step to x2c-QZVPPall with diffuse functions, without extrapolating. Whatever the cluster leaves out, such as most of a molecule's binding by dispersion, stays the hybrid's. As a test of the cut, the change from r²SCAN+rVV10 to HSE06-D3(BJ) in the barrier differs by 0.07 eV between cluster and slab, or 4% of that value. In six steps of deposition, ωB97M-V's values on a cluster lay a mean 0.07 eV (6%) from its values on the whole slab in our DFT code, mostly binding more, and 0.19 eV (25%) for one adsorption.", "zero_point_terms": "They are harmonic, from the vibrations of 12 atoms at and around the reacting bonds, with all the others held. DFT's are from central differences of 0.03 Å, which soften the turning of an X–H, so that a free H₂'s or HF's reads up to about 200i cm⁻¹. "}, "known_errors": ["Where 17 saddles from the same search were set against experiments, mostly for small molecules on silicon and metals, r²SCAN+rVV10's energy from the gas was off by 0.38 eV on average (70% of their mean size), and too low in 16. Against seven measured activation energies of eliminations from silanes, halodisilanes and germanes in the gas, r²SCAN+rVV10 with zero-point terms was off by 0.18 eV on average (8%), and missed our mark on the changes between like reactions (0.28 eV off, or about 100% of their mean size). On those molecules ωB97M-V (7%) and CCSD(T) (5%) met our marks. The highest step of one atom's removal didn't predict the measured activation energies of eight whole etches of Si and SiO₂, and missed our mark. Three of those, all by halogens or their atoms, had a stage for which no path to a stable product was found, and the other five were off by 0.8 eV on average (about 80%). These checks, and any counts of repeated searches, are from calculations in our DFT code, another code. The quickest 26 of 28 steps that were searched afresh in both codes had the same sort of outcome, though in one a search found only a part of the path. Their r²SCAN+rVV10 barriers and other energies differed by a mean 0.018 eV (under 2%), and by at most 0.05 eV but for two reaction energies (0.13 and 0.28 eV), whose searches probably found different products. The other 2 weren't compared.", "In a random 44 steps with a whole barrier, a harder search from another seed moved that by a mean 0.04 eV (3%), and lowered no highest saddle by over 0.05 eV, but in two it found only a barrier 0.3 or 0.5 eV (5 or 48%) higher. Of eight with a partial or stray path, it lowered one by 1.05 eV (75% of those barriers' mean). Of 11 with no barrier, it gave a saddle in one. ", "Energies are electronic ones, extrapolated to no smearing, with no zero-point, thermal or entropy terms and no spin–orbit coupling. They hold for this slab and coverage, and the slab's size wasn't varied for this case.", "A lower adsorbed form may still lie nearby. "], "doubts": ["Some of these results are doubtful; see the notes after them."], "reacting_bonds": {"mechanism_searched": "The reacting Si atom gains F, and the O atom from which it parts gains H. The proton goes by way of H₂O, which takes it and gives up one of its own.", "site_and_mechanism": "by a relay", "bonds_to_form": ["Si71–F121", "O123–H122", "O65–H124"], "bonds_to_break": ["F121–H122", "O123–H124", "Si71–O65"]}, "outcome": "One saddle was found on the path.", "values": [{"quantity": "barrier", "definition": "The energy of the saddle less that of the adsorbed complex. The path itself starts 0.70 eV above the latter, and no barrier between those two was calculated.", "eV": {"r²SCAN+rVV10": 1.9, "CCSD(T) on a cluster": 2.12, "HSE06-D3(BJ)": 2.14, "rev-vdW-DF2": 1.96, "RPBE": 2.53, "ωB97M-V on a cluster": 2.02}, "agreement": "The slab's 3 methods with dispersion span 0.24 eV, or 13% of r²SCAN+rVV10's value.", "zero_point_term_to_add_eV": {"r²SCAN+rVV10": -0.01}}, {"quantity": "saddle's energy from the gas", "definition": "The energy of the saddle less that of the reactants apart. It's negative where the saddle lies below the gas's level.", "eV": {"r²SCAN+rVV10": 0.42, "CCSD(T) on a cluster": 0.93, "HSE06-D3(BJ)": 0.79, "rev-vdW-DF2": 0.61, "RPBE": 1.94, "ωB97M-V on a cluster": 0.75}, "agreement": "The slab's 3 methods with dispersion agree on the sign, and span 0.37 eV, or 88% of r²SCAN+rVV10's value. RPBE, without dispersion, has the same sign as r²SCAN+rVV10.", "zero_point_term_to_add_eV": {"r²SCAN+rVV10": 0.17}}, {"quantity": "reverse barrier", "definition": "The energy of the saddle less that of the path's end.", "eV": {"r²SCAN+rVV10": 0.79, "CCSD(T) on a cluster": 0.99, "HSE06-D3(BJ)": 0.88, "rev-vdW-DF2": 0.67, "RPBE": 0.97, "ωB97M-V on a cluster": 0.9}, "agreement": "The slab's 3 methods with dispersion span 0.21 eV, or 27% of r²SCAN+rVV10's value.", "zero_point_term_to_add_eV": {"r²SCAN+rVV10": -0.05}}, {"quantity": "adsorption energy", "definition": "The energy of the adsorbed complex less that of the reactants apart. It's negative where the gas binds, before it reacts. Only places near the reacting sites were searched.", "eV": {"r²SCAN+rVV10": -1.47, "CCSD(T) on a cluster": -1.19, "HSE06-D3(BJ)": -1.35, "rev-vdW-DF2": -1.35, "RPBE": -0.59, "ωB97M-V on a cluster": -1.28}, "agreement": "The slab's 3 methods with dispersion agree on the sign, and span 0.12 eV, or 8% of r²SCAN+rVV10's value. RPBE, without dispersion, has the same sign as r²SCAN+rVV10.", "zero_point_term_to_add_eV": {"r²SCAN+rVV10": 0.18}}, {"quantity": "reaction energy", "definition": "The energy of the products apart less that of the reactants apart. It's negative where the step releases energy. The surface after was relaxed from this path's end, and may not be in its lowest form.", "eV": {"r²SCAN+rVV10": 0.17, "CCSD(T) on a cluster": 0.35, "HSE06-D3(BJ)": 0.35, "rev-vdW-DF2": 0.38, "RPBE": 1.0, "ωB97M-V on a cluster": 0.29}, "agreement": "The slab's 3 methods with dispersion agree on the sign, and span 0.21 eV, or 124% of r²SCAN+rVV10's value. RPBE, without dispersion, has the same sign as r²SCAN+rVV10.", "zero_point_term_to_add_eV": {"r²SCAN+rVV10": 0.11}}, {"quantity": "reaction energy to the lowest product found", "definition": "The same equation's energy, to the lowest product of a separate search over sites and conformers, which a learned potential proposed and DFT relaxed. No path to that product was calculated. This case's series take this value. Its route or site: by a relay. In it O56 is bonded to H124 and Si46; Si71 is bonded to F121, O111, O77 and O65; F121 is bonded to Si71; H124 is bonded to O56.", "eV": {"r²SCAN+rVV10": -0.46, "HSE06-D3(BJ)": -0.31, "rev-vdW-DF2": -0.36, "RPBE": -0.11}, "agreement": "The slab's 3 methods with dispersion agree on the sign, and span 0.15 eV, or 33% of r²SCAN+rVV10's value. RPBE, without dispersion, has the same sign as r²SCAN+rVV10."}, {"quantity": "reaction energy before anything leaves", "definition": "The energy of the path's end less that of the reactants apart.", "eV": {"r²SCAN+rVV10": -0.37, "CCSD(T) on a cluster": -0.06, "HSE06-D3(BJ)": -0.09, "rev-vdW-DF2": -0.07, "RPBE": 0.97, "ωB97M-V on a cluster": -0.15}, "agreement": "The slab's 3 methods with dispersion agree on the sign, and span 0.30 eV, or 81% of r²SCAN+rVV10's value. RPBE, without dispersion, has the opposite sign to r²SCAN+rVV10.", "zero_point_term_to_add_eV": {"r²SCAN+rVV10": 0.22}}, {"quantity": "desorption energy of what leaves", "definition": "The energy of the products apart less that of the path's end. It includes the surface's relaxation afterwards, and no barrier to it was searched for. In r²SCAN+rVV10 its surface after the step lies 0.63 eV above the lowest product found, so a better way to the gas may need up to that much less.", "eV": {"r²SCAN+rVV10": 0.54, "CCSD(T) on a cluster": 0.41, "HSE06-D3(BJ)": 0.44, "rev-vdW-DF2": 0.45, "RPBE": 0.03, "ωB97M-V on a cluster": 0.44}, "agreement": "The slab's 3 methods with dispersion agree on the sign, and span 0.10 eV, or 19% of r²SCAN+rVV10's value.", "zero_point_term_to_add_eV": {"r²SCAN+rVV10": -0.11}}], "rate_constants": {"about": "log₁₀ of rates in s⁻¹ over one saddle at one site, by harmonic transition-state theory. Each takes its method's energies, and r²SCAN+rVV10's quantum vibrations of the atoms that the zero-point terms cover, with those under 50 cm⁻¹ raised to that. The spread is that of the methods with dispersion. It isn't the whole error, since tunnelling, other paths, anharmonic motion and the other atoms' entropy are left out. None is given where a barrier is too low for the theory, or from a molecule that the method binds by under 3kT. They haven't been checked against measurements, and aren't rates of growth or etching.", "tables": [{"of": "From the adsorbed complex over the saddle. The molecule can desorb instead, so this doesn't rank gases by how readily they react.", "rates": [{"celsius": 25, "log10_per_second": {"r²SCAN+rVV10": -19.8, "CCSD(T) on a cluster": -23.6, "HSE06-D3(BJ)": -23.9, "rev-vdW-DF2": -20.8, "RPBE": -30.5, "ωB97M-V on a cluster": -21.9}, "spread_in_decades": 4.1}, {"celsius": 250, "log10_per_second": {"r²SCAN+rVV10": -6.1, "CCSD(T) on a cluster": -8.2, "HSE06-D3(BJ)": -8.4, "rev-vdW-DF2": -6.7, "RPBE": -12.2, "ωB97M-V on a cluster": -7.3}, "spread_in_decades": 2.3}, {"celsius": 600, "log10_per_second": {"r²SCAN+rVV10": 1.2, "CCSD(T) on a cluster": -0.1, "HSE06-D3(BJ)": -0.2, "rev-vdW-DF2": 0.9, "RPBE": -2.5, "ωB97M-V on a cluster": 0.5}, "spread_in_decades": 1.4}]}, {"of": "Backwards from the path's end over the saddle. The molecule can desorb instead, so this doesn't rank gases by how readily they react.", "rates": [{"celsius": 25, "log10_per_second": {"r²SCAN+rVV10": -0.5, "CCSD(T) on a cluster": -3.8, "HSE06-D3(BJ)": -2.0, "rev-vdW-DF2": 1.5, "RPBE": null, "ωB97M-V on a cluster": -2.3}, "spread_in_decades": 5.3}, {"celsius": 250, "log10_per_second": {"r²SCAN+rVV10": 4.7, "CCSD(T) on a cluster": 2.8, "HSE06-D3(BJ)": 3.8, "rev-vdW-DF2": 5.8, "RPBE": null, "ωB97M-V on a cluster": 3.6}, "spread_in_decades": 3.0}, {"celsius": 600, "log10_per_second": {"r²SCAN+rVV10": 7.3, "CCSD(T) on a cluster": 6.2, "HSE06-D3(BJ)": 6.9, "rev-vdW-DF2": 8.0, "RPBE": null, "ωB97M-V on a cluster": 6.7}, "spread_in_decades": 1.8}]}]}, "states": {"about": "All of these are r²SCAN+rVV10's, unless a key names another method. An atom's number is its place in the cell, and a bonded neighbour is any atom within about 1.3 times the sum of the covalent radii, which at a saddle can be a mere contact. Energies count from the surface before the step, with any arriving gas far away. An imaginary wavenumber is from DFT's curvature along a direction that the optimiser's model gave, so its size is roughly a lower limit. Stiff vibrations are the harmonic ones above 1300 cm⁻¹, of the atoms around the reacting bonds alone. A slab's gap and edges are those of the whole thin slab at its k-points, surface states and underside included, so they aren't the material's own. Where a molecule has no bound empty level, its LUMO is a state of its box. The dipole is the whole cell's, and is positive where its positive end is on top. Bader's charges are from VASP's smooth valence density, in basins that critic2 found, and in tests lay up to 0.23 e from those of our DFT code (about 6% of Si's, and 10% of H's). ", "in_order": [{"state": "the surface before the step", "is": "a minimum", "lengths_Å": {"Si71–O65": 1.63}, "stiff_vibrations_per_cm": [3405], "bonded_neighbours_Å": {"O65": "Si70 1.61, Si71 1.63", "Si71": "O77 1.61, O111 1.61, O56 1.62, O65 1.63"}, "bader_charges_e": {"O65": -1.63, "Si71": 3.24}, "gap_eV": {"r²SCAN+rVV10": 6.44, "HSE06-D3(BJ)": 7.54}, "band_edges_from_the_vacuum_eV": {"r²SCAN+rVV10": {"highest_filled": -8.5, "lowest_empty": -2.06}, "HSE06-D3(BJ)": {"highest_filled": -9.41, "lowest_empty": -1.87}}, "dipole_e_Å": -0.24, "angles_deg": {"Si71–O65–Si70": 143}}, {"state": "the first arriving gas", "is": "a molecule of HF", "lengths_Å": {"F121–H122": 0.92}, "stiff_vibrations_per_cm": [4055], "bonded_neighbours_Å": {"F121": "H122 0.92", "H122": "F121 0.92"}, "bader_charges_e": {"F121": -0.77, "H122": 0.77}, "homo_lumo_gap_eV": {"r²SCAN+rVV10": 9.72, "HSE06-D3(BJ)": 10.73}}, {"state": "the second arriving gas", "is": "a molecule of H₂O", "lengths_Å": {"O123–H124": 0.96}, "stiff_vibrations_per_cm": [1629, 3778, 3882], "bonded_neighbours_Å": {"O123": "H124 0.96, H125 0.96", "H124": "O123 0.96"}, "bader_charges_e": {"O123": -1.25, "H124": 0.62}, "homo_lumo_gap_eV": {"r²SCAN+rVV10": 7.19, "HSE06-D3(BJ)": 7.95}}, {"state": "the adsorbed complex", "is": "a minimum off the path, the lowest that was found with the gas whole, which may lie at another site", "energy_eV": -1.47, "lengths_Å": {"O123–H122": 1.24, "F121–H122": 1.11, "O123–H124": 0.99, "F121–H108": 1.62, "F121–H116": 1.66}, "stiff_vibrations_per_cm": [1454, 1552, 1706, 3346, 3357, 3385], "bonded_neighbours_Å": {"H108": "O103 0.99", "H116": "O111 0.98", "F121": "H122 1.11", "H122": "F121 1.11, O123 1.24", "O123": "H124 0.99, H125 0.99, H122 1.24", "H124": "O123 0.99"}, "bader_charges_e": {"H108": 0.72, "H116": 0.7, "F121": -0.79, "H122": 0.72, "O123": -1.29, "H124": 0.66, "sum over the atoms from the gas": -0.01}, "gap_eV": {"r²SCAN+rVV10": 6.23, "HSE06-D3(BJ)": 7.35}, "dipole_e_Å": -0.25}, {"state": "the path's start", "is": "a minimum", "energy_eV": -0.77, "lengths_Å": {"Si71–F121": 3.65, "O123–H122": 1.6, "O65–H124": 2.01, "F121–H122": 0.96, "O123–H124": 0.97, "Si71–O65": 1.64}}, {"state": "the saddle", "is": "a saddle", "energy_eV": 0.42, "lengths_Å": {"Si71–F121": 1.81, "O123–H122": 1.03, "O65–H124": 1.7, "F121–H122": 1.48, "O123–H124": 1.01, "Si71–O65": 1.74}, "angles_deg": {"H122–F121–Si71": 112, "O65–Si71–F121": 83, "F121–H122–O123": 143, "H124–O123–H122": 95, "O123–H124–O65": 148, "Si71–O65–H124": 97}, "stiff_vibrations_per_cm": [1314, 1450, 1699, 2174, 2774, 3056, 3814], "bonded_neighbours_Å": {"O65": "Si70 1.62, Si71 1.74", "Si71": "O77 1.65, O56 1.68, O111 1.69, O65 1.74, F121 1.81", "F121": "Si71 1.81", "H122": "O123 1.03", "O123": "H124 1.01, H122 1.03, H125 1.07", "H124": "O123 1.01"}, "bader_charges_e": {"O65": -1.59, "Si71": 3.26, "F121": -0.85, "H122": 0.71, "O123": -1.34, "H124": 0.69}, "gap_eV": {"r²SCAN+rVV10": 5.89, "HSE06-D3(BJ)": 7.01}, "dipole_e_Å": 0.12}, {"state": "the path's end", "is": "a minimum", "energy_eV": -0.37, "lengths_Å": {"Si71–F121": 1.58, "O123–H122": 0.96, "O65–H124": 0.98, "F121–H122": 3.02, "O123–H124": 1.91, "Si71–O65": 2.9}, "stiff_vibrations_per_cm": [1601, 3321, 3534, 3681, 3835], "bonded_neighbours_Å": {"O65": "H124 0.98, Si70 1.62", "Si71": "F121 1.58, O77 1.61, O56 1.62, O111 1.64", "F121": "Si71 1.58", "H122": "O123 0.96", "O123": "H122 0.96, H125 0.99", "H124": "O65 0.98"}, "bader_charges_e": {"O65": -1.47, "Si71": 3.26, "F121": -0.85, "H122": 0.65, "O123": -1.32, "H124": 0.67}, "gap_eV": {"r²SCAN+rVV10": 6.36, "HSE06-D3(BJ)": 7.47}, "dipole_e_Å": 0.21}, {"state": "the surface after the step", "is": "a minimum", "lengths_Å": {"Si71–F121": 1.57, "O65–H124": 0.97, "Si71–O65": 2.86}, "stiff_vibrations_per_cm": [3612, 3692], "bonded_neighbours_Å": {"O65": "H124 0.97, Si70 1.62", "Si71": "F121 1.57, O77 1.60, O56 1.62, O111 1.64", "F121": "Si71 1.57", "H124": "O65 0.97"}, "bader_charges_e": {"O65": -1.47, "Si71": 3.26, "F121": -0.84, "H124": 0.66}, "gap_eV": {"r²SCAN+rVV10": 6.31, "HSE06-D3(BJ)": 7.4}, "band_edges_from_the_vacuum_eV": {"r²SCAN+rVV10": {"highest_filled": -8.35, "lowest_empty": -2.05}, "HSE06-D3(BJ)": {"highest_filled": -9.27, "lowest_empty": -1.87}}, "dipole_e_Å": -0.25}, {"state": "the leaving gas", "is": "a molecule of H₂O", "lengths_Å": {"O123–H122": 0.96}, "stiff_vibrations_per_cm": [1636, 3780, 3883], "bonded_neighbours_Å": {"H122": "O123 0.96", "O123": "H122 0.96, H125 0.96"}, "bader_charges_e": {"H122": 0.61, "O123": -1.23}, "homo_lumo_gap_eV": {"r²SCAN+rVV10": 7.2, "HSE06-D3(BJ)": 7.95}}]}, "structures": {"about": "Positions in Å of the reacting groups and the atoms that hold them, with the vacuum along +z. The minima and saddles are r²SCAN+rVV10's. The slab is periodic in its plane, so two bonded atoms may be printed a cell apart.", "the path's start": "O56 4.56 10.92 12.43; O65 2.68 9.36 13.60; Si70 1.08 9.64 13.50; Si71 4.18 10.02 13.71; O77 5.18 8.76 13.80; O111 4.45 10.92 15.01; F121 3.43 9.83 17.28; H122 3.27 8.93 16.97; O123 3.11 7.67 16.01; H124 2.85 8.15 15.21; H125 2.42 6.98 16.06", "the saddle": "O56 4.52 10.81 12.42; O65 2.73 9.33 13.32; Si70 1.15 9.67 13.34; Si71 4.18 10.09 13.90; O77 5.18 8.78 13.97; O111 5.00 11.33 14.71; F121 3.39 9.86 15.52; H122 2.94 8.46 15.71; O123 2.87 7.55 15.24; H124 2.82 7.95 14.31; H125 1.98 6.97 15.30", "the path's end": "O56 4.65 10.95 12.56; O65 2.34 8.72 13.41; Si70 0.89 9.43 13.49; Si71 4.63 10.37 14.07; O77 5.19 8.86 14.06; O111 5.55 11.31 15.06; F121 3.27 10.48 14.86; H122 2.81 8.18 16.76; O123 3.01 7.65 15.99; H124 2.65 8.43 14.29; H125 2.28 7.00 15.85"}, "notes_on_the_results": {"doubts": ["The path's start lies 0.70 eV above the adsorbed complex. No path up to it was converged, so a higher saddle may lie there."]}, "run_times": ["search for the lowest product with the learned potential PET-MAD and D3(BJ), 2 runs (122 to 125 atoms): 614 to 803 s each on 16 vCPUs (AMD EPYC).", "search for the step's paths with the learned potential PET-MAD and D3(BJ) (125 atoms): 10,692 s on 16 vCPUs (AMD EPYC).", "starts for a second search with the learned potential PET-MAD and D3(BJ) (125 atoms): 442 s on 8 vCPUs (AMD EPYC).", "searches for saddles and their ends with a learned potential, and not DFT (125 atoms): 187 s on one shared H100.", "single points on a second search's paths with the learned potential PET-MAD and D3(BJ) (125 atoms): 307 s on 4 vCPUs (AMD EPYC).", "first guesses at the step's saddles with the learned potential PET-MAD and D3(BJ) (122 atoms): 559 s on 16 vCPUs (AMD EPYC).", "relaxations with a learned potential, and not DFT (122 atoms): 30 s on one shared H100.", "checks of the proposed structures with the learned potential PET-MAD and D3(BJ) (122 atoms): 24 s on 8 vCPUs (AMD EPYC).", "search for adsorbed complexes with the learned potential PET-MAD and D3(BJ), 2 runs (125 atoms): 715 to 1,095 s each on 16 vCPUs (AMD EPYC, Intel Xeon).", "single points of a molecule or a capped cluster in HSE06-D3(BJ), ωB97M-V, r²SCAN+rVV10, in a triple-zeta basis, in PySCF, 8 runs (2 to 17 atoms): 10 to 147 s each on 8 vCPUs (AMD EPYC, Intel Xeon).", "CCSD(T) of a molecule or a capped cluster in a triple-zeta basis, with MP2 in a quadruple-zeta one, in PySCF, 4 runs (2 to 12 atoms): 6 to 109 s each on 8 vCPUs (AMD EPYC).", "CCSD(T) of a molecule or a capped cluster in a triple-zeta basis, with MP2 in a quadruple-zeta one, in PySCF, 4 runs (14 to 17 atoms): 197 to 498 s each on 16 vCPUs (AMD EPYC, Intel Xeon)."]}